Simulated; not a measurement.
{"formula": "HgBeS2", "space_group": "Pna2_1", "property": "point defect", "of": {"defect": "interstitial H"}, "method": {"name": "DD-RSH-CAM supercell at one k-point, with the atoms held where r²SCAN left them after a search in PBEsol, and corrected for its size", "program": "VASP 6.6.1, with our DFT code for the band gap and the permittivities, and pydefect 0.10.1 for the correction", "known_error": "Hydrogen's levels were 0.13 eV from measured ones on average in eight semiconductors."}, "notes": ["Charges from +1 to −1 were calculated, in a supercell of 64 atoms whose images lie 11.8 Å apart. There, at one mean-value k-point, away from Γ, VASP relaxed twelve defect structures with PBEsol, and then, with r²SCAN, the best at each charge that the defect held. A relaxation stops, often at its first step in the second functional, once it is predicted to gain under 4 meV more in the first or 8 meV in the second, and that gain is counted. One that runs out of steps may have up to 50 meV left. The size correction (after Kumagai and Oba) uses a static permittivity of 12.7 to 13.5 by axis.", "VASP then ran DD-RSH-CAM on four of the defect's structures and on the perfect cell, with the atoms held. Those are the states that were stable in r²SCAN or might become so, and the hybrid hasn't tested any other charge. The valence-band top is the perfect cell's highest level, moved by r²SCAN's step from its k-point to the true top, and the gap of 2.9 eV is DD-RSH-CAM's by our DFT code. These values leave out spin–orbit coupling, which hardly changes the ground state's gap. DD-RSH-CAM's share of exact exchange falls from 100% at short range to 15% at long range, which is the inverse of the crystal's electronic permittivity, and is half way between at 0.4 Å.", "Only its likeliest places were calculated, so a lower one may have been missed. Only the nearest neighbours are listed, so longer bonds may be left out.", "The remaining notes are on the crystal's structure and ground state.", "The gap in r²SCAN is typically 20 to 30% too narrow, by our tests."], "structure": {"cell": {"a": 6.446, "b": 7.65, "c": 6.249}, "sites": [["Hg", "4a", 0.0867, 0.1249, 0], ["Be", "4a", 0.0701, 0.6254, 0.0065], ["S", "4a", 0.0507, 0.5936, 0.6683], ["S", "4a", 0.1122, 0.1553, 0.5956]], "relaxed_in": "r²SCAN", "starting_structure": "a calculated one from the Alexandria database"}, "values": {"host_band_gap_eV": 2.95, "stable_charges": [1, -1], "transition_levels": [{"charges": "+1/-1", "above_valence_band_eV": 2.55, "below_conduction_band_eV": 0.4}]}, "ground_state": {"method": "r²SCAN", "program": "our DFT code", "energy_above_hull_meV_per_atom": 44, "magnetic_order": "none"}, "notes_on_the_results": {"notes": ["As the Fermi level rises through the gap, the defect's charge goes from +1 to −1. (+1/−1) lies 2.55 eV above the valence-band top and 0.40 eV below the conduction-band bottom. It takes more than one electron at once (negative U), and there the charge 0 lies 0.24 eV higher.", "Counting from the valence-band top, the study from r²SCAN's energies, in HSE06's gap of 2.6 eV, has (+1/−1) at 2.19 eV. That puts (+1/−1) 0.38 eV below HSE06's conduction-band bottom.", "At a charge of +1, it has 1 S at 1.36 Å, and one Hg atom has moved 0.8 Å away from it. At a charge of −1, it has 1 Hg at 1.69 Å."]}, "run_times": {"this_property": ["Our DFT code, r²SCAN DFPT permittivity and Born charges with their ground state (16 atoms, 54 k-points, further k-points of its own for the field's response): 35 s on 16 vCPUs (AMD EPYC).", "Our DFT code, RPA@r²SCAN dielectric matrix at one q-point with its ground state (16 atoms, 2 k-points, 1,285 empty bands, 150 eV screening cutoff): 27 s on 16 vCPUs (AMD EPYC).", "Our DFT code, DD-RSH-CAM single point (16 atoms, 36 k-points): 72 s on 16 vCPUs (AMD EPYC).", "Our DFT code, r²SCAN single point (16 atoms, 36 k-points): 13 s on 4 vCPUs (AMD EPYC).", "Our DFT code, HSE06 single point (16 atoms, 36 k-points): 59 s on 16 vCPUs (AMD EPYC).", "Our DFT code, r²SCAN single point with band energies (16 atoms, 64 k-points, bands at 4 k-points): 16 s on 4 vCPUs (AMD EPYC).", "Our DFT code, r²SCAN DFPT Γ-point phonons, permittivity and Born charges with their ground state (16 atoms, 54 k-points, further k-points of its own for the field's response): 54 s on 16 vCPUs (AMD EPYC).", "pydefect, finite-size charge corrections, 18 runs: 2 to 3 s each on 4 vCPUs (AMD EPYC), summing to 41 s.", "Its runs, timed or not, include those on the perfect crystal, and the semilocal search for the defect's structures."]}}